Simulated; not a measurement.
{"formula": "MoCrNiIr", "space_group": "Pmmm", "property": "magnetocrystalline anisotropy and orbital moments", "method": {"name": "r²SCAN with spin–orbit coupling, in the projected form, by second variation, summed by tetrahedra", "program": "dft", "known_error": "On 20 ferromagnetic metals in our tests, given their measured structures and orders, it had the measured easy direction for 16 and the anisotropy constant within a factor of two for 10, but another order can reverse its sign. r²SCAN has no unique form for spins that can tilt. On 60 random magnets with small cells, in the DFT code but with smearing, older PAW data and coarser k-meshes, the spin–orbit part in its multicollinear form, which we trust less, differed from the projected form's by a median of 21%, and had the other sign for 6. In the projected form, second variation came within 10% of self-consistent runs for 56 of the 58 of those that had both."}, "notes": ["The anisotropy field is 2K/M, the magnetic hardness is √(K/μ₀M²), and the bound on the energy product is for a coercivity as large as that field.", "With so heavy an element, second variation can be a third off a self-consistent result.", "The anisotropy is for 0 K, and includes the dipolar energy. We haven't tested the orbital moments against measurements.", "The remaining notes are on the crystal's structure and ground state.", "r²SCAN puts the magnetic metals Cr, Fe and Co too low in energy beside many of their compounds, so one that has been made can seem unstable, most of all where that element is among its competing phases.", "r²SCAN can give a metal moments that are too large, or that the real one lacks, and can choose the wrong order."], "structure": {"cell": {"a": 3.697, "b": 3.705, "c": 3.826}, "sites": [["Mo", "1a", 0, 0, 0], ["Cr", "1f", 0.5, 0.5, 0], ["Ni", "1d", 0.5, 0, 0.5], ["Ir", "1g", 0, 0.5, 0.5]], "relaxed_in": "r²SCAN", "starting_structure": "a calculated one from the Alexandria database"}, "values": {"anisotropy_constant_MJ_per_m3": 4.75, "anisotropy_energy_meV_per_magnetic_atom": 1.6, "easy_axis": "b", "hard_axis": "c", "direction_is_clear_of_the_k_point_error": true, "anisotropy_field_T": 56, "magnetic_hardness_parameter": 11.5, "bound_on_the_energy_product_kJ_per_m3": 9, "spin_magnetisation_T": 0.21, "orbital_moments_μB": {"spins along b": {"Mo": 0.006, "Cr": 0.022, "Ni": 0.014, "Ir": 0.02}, "spins along a": {"Mo": -0.009, "Cr": -0.012, "Ni": 0.024, "Ir": 0.001}}}, "ground_state": {"method": "r²SCAN", "program": "dft", "energy_above_hull_meV_per_atom": 79, "magnetic_order": "ferrimagnetic"}, "notes_on_the_results": {"notes": ["Spin–orbit coupling is added to the collinear state by second variation. In r²SCAN the spin moments within atomic spheres are Mo −0.64, Cr 1.94, Ni −0.25, Ir −0.08 μB. The magnetic atoms are taken to be those of Cr.", "The easiest direction is b. Spins along a cost 1.55 meV per magnetic atom more, and along c, the hardest, 2.37. The barrier between the first two is K = 4.75 MJ/m³, to within about 0.12 from the k-points and how they are summed.", "In meV per magnetic atom, the energy along a less that along b is made of +1.54 from spin–orbit coupling in second variation with smearing, +0.02 from removing the smearing and −0.01 from the dipolar fields between the atoms (without a sample's shape). Half the change in each element's spin–orbit energy is Mo +0.01, Cr −0.28, Ni +0.04, Ir +1.66. That splits what two elements cause together equally between them, and would add up to the first part if second order were exact.", "Orbital moments are means over a site's atoms, projected on orthogonalised (Löwdin) atomic orbitals, in second variation, and positive where parallel to the atom's spin.", "The dipolar part is summed over the spin density of the run without spin–orbit coupling. It leaves out each atom's field on itself, taking an atom to be all the points that lie nearest to it.", "In its projected form, r²SCAN sees the spin density only along the direction that is being tested, so a tilt of the spins away from that direction has no exchange field.", "The finest k-mesh has 18,522 points. The directions' energies are summed on it by tetrahedra, which have no smearing but converge more slowly with the k-mesh. The density, the spin and orbital moments and the elements' shares have a Gaussian smearing of 0.1 eV. The PAW data and the cutoff, of 627 eV, are the defaults of the DFT code."]}, "run_times": {"this_property": ["r²SCAN single point (4 atoms, 686 k-points, spin-polarised): 17 s on 4 vCPUs (Intel Xeon).", "NumPy and SciPy, dipolar sum over the spin density: 2 s on 4 vCPUs (Intel Xeon).", "r²SCAN single point with force-theorem magnetic anisotropy, continued from the converged state, 2 runs (4 atoms, 686 k-points, spin-polarised): 2.8 min (5,488-point k-mesh for the non-self-consistent bands) and 5.8 min (18,522-point k-mesh for the non-self-consistent bands) on 4 vCPUs (Intel Xeon).", "Together these used 36 vCPU-minutes."]}}